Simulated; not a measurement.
{"formula": "C12H17NO4S", "space_group": "P2_1", "property": "spin–orbit splittings at the band edges", "method": {"name": "r²SCAN with spin–orbit coupling", "program": "dft", "known_error": "In our tests on 11 semiconductors with no atom heavier than tellurium, r²SCAN's split-off energies were typically 5% under the measured ones (in Carrier and Wei, arXiv:cond-mat/0403409), while its gaps are usually too narrow, and its spin splittings have had only one test against measurement (Sakano et al., arXiv:1205.3005)."}, "notes": ["The bands, and so the gap, were made self-consistent with spin–orbit coupling, with no atom moved.", "Coordinates of k are in the reciprocal axes of the conventional cell.", "The remaining notes are on the crystal's structure and ground state.", "In a crystal of molecules, the gap in r²SCAN+rVV10 was typically 35 to 45% narrower than by G₀W₀ in our tests."], "caution": "The crystal's structure or ground state is in some doubt; see the notes after the results.", "structure": {"cell": {"a": 8.489, "b": 7.83, "c": 9.426, "beta": 88.04}, "sites": [["C", "2a", -0.0256, 0, 0.3556], ["C", "2a", 0.0605, 0.9047, 0.2545], ["C", "2a", 0.0415, 0.0395, 0.4845], ["C", "2a", 0.1905, 0.56, 0.6716], ["C", "2a", 0.1729, 0.44, 0.132], ["C", "2a", 0.2126, 0.8508, 0.2816], ["C", "2a", 0.2667, 0.0985, 0.9854], ["C", "2a", 0.1933, 0.9845, 0.512], ["C", "2a", 0.3012, 0.4156, 0.7088], ["C", "2a", 0.2713, 0.2992, 0.1979], ["C", "2a", 0.2789, 0.8907, 0.4106], ["C", "2a", 0.3655, 0.1986, 0.0862], ["H", "2a", -0.0092, 0.3719, 0.8458], ["H", "2a", 0.0564, 0.0679, 0.9106], ["H", "2a", 0.0953, 0.777, 0.784], ["H", "2a", -0.0255, 0.1114, 0.5642], ["H", "2a", 0.236, 0.6263, 0.5772], ["H", "2a", 0.1806, 0.631, 0.8896], ["H", "2a", 0.1943, 0.2157, 0.2616], ["H", "2a", 0.2881, 0.7611, 0.789], ["H", "2a", 0.2776, 0.7757, 0.2026], ["H", "2a", 0.2601, 0.3515, 0.8057], ["H", "2a", 0.3063, 0.3235, 0.6222], ["H", "2a", 0.2435, 0.014, 0.6136], ["H", "2a", 0.42, 0.464, 0.724], ["H", "2a", 0.3962, 0.8459, 0.4333], ["H", "2a", 0.4396, 0.2863, 1.0227], ["H", "2a", 0.4451, 0.1083, 0.1348], ["H", "2a", 0.4871, 0.4855, 0.23], ["O", "2a", 0.0311, 0.456, 0.1787], ["O", "2a", 0.1187, 0.1453, 0.9821], ["O", "2a", 0.2374, 0.5305, 0.0382], ["O", "2a", 0.3237, 0.9839, 0.9113], ["N", "2a", 0.1872, 0.6895, 0.7896], ["S", "2a", 0.4003, 0.3958, 0.327]], "relaxed_in": "r²SCAN+rVV10", "starting_structure": "a measured one from the Crystallography Open Database"}, "values": {"r²SCAN_gap_without_the_coupling_eV": 4.24, "r²SCAN_gap_with_the_coupling_eV": 4.24, "valence_top_at": "Γ", "conduction_bottom_at": "zone-boundary point k = (0.5, 0, 0.5)", "valence_spin_splitting_meV": 0, "valence_spin_splitting_coefficient_α_eV_Å": "under 0.05", "conduction_spin_splitting_meV": 0, "conduction_spin_splitting_coefficient_α_eV_Å": "under 0.05"}, "ground_state": {"method": "r²SCAN+rVV10", "program": "dft", "energy_above_hull_meV_per_atom": 127, "magnetic_order": "none"}, "notes_on_the_results": {"notes": ["Without the coupling, neither edge is a threefold level that lies clear of the other bands, so no split-off energy is given.", "Spins at the valence edge: the band's two branches lie within 1 meV of each other. Near Γ they have no splitting that is linear in k, or one with a coefficient under 0.05 eV Å.", "Spins at the conduction edge: the band's two branches lie within 1 meV of each other. Near the zone-boundary point k = (0.5, 0, 0.5) they have no splitting that is linear in k, or one with a coefficient under 0.05 eV Å.", "The remaining notes are on the crystal's structure and ground state.", "The crystal's relaxation moved far from the starting structure.", "Its volume ends 10% smaller and its cell's a ends 6% shorter than in the measured structure from which it began. The calculation leaves out thermal and zero-point expansion."]}, "run_times": {"this_property": ["r²SCAN single point, 2 runs (70 atoms): 18 s (72 k-points) and 22 s (3×3×3 k-mesh) on 16 vCPUs.", "r²SCAN single point with band energies, 3 runs (70 atoms, 3×3×3 k-mesh): from 11 s (bands at 11 k-points) to 90 s (bands at 69 k-points) on 16 vCPUs, summing to 2.3 min.", "r²SCAN+SOC single point with band energies (70 atoms, 3×3×3 k-mesh, with a search for the band edges over many further k-points): 1.7 min on 16 vCPUs (AMD EPYC).", "Together these used 76 vCPU-minutes."]}}